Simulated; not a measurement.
{"material": "amorphous Hf₀.₈Y₀.₂O₁.₁₆N₀.₅ on monolayer WSe₂", "family": "amorphous insulators on monolayer channels", "design": {"channel": "WSe2", "host": "Hf", "guest": "Y", "share": 0.2, "nitrogen": 0.3}, "what": "one periodic stack of amorphous Hf₀.₈Y₀.₂O₁.₁₆N₀.₅ and monolayer WSe₂, with two interfaces", "formula": "Hf36W12Y9H8N23O55Se24", "method": "A stack is periodic, with one perfect trigonal prismatic sheet of 12 formula units between the two faces of a film of the insulator. The film was melted and quenched alone by the learned potential PET-MAD, with every mass set to 25 u, and four hydrogens on each face, which extra anions balance (two H₂O in an oxide). Restraints kept it within 21 Å, the anions apart, and each hydrogen on an anion near its face. That potential, with D3's dispersion, laid the sheet on the film and set the stack's height. Then r²SCAN+rVV10 relaxed its atoms for up to about eight steps at Γ, and r²SCAN at one other k-point lined up the sheet and the film's middle by the potentials at their atoms. The insulator's edges are medians over 6 cells of the glass alone, which PET-MAD quenched and r²SCAN relaxed. They are from PBE0 with 1/ε∞ of exact exchange, in one snapshot of PET-MAD's zero-point and 300 K vibrations. The sheet is cut from the 2H crystal, as r²SCAN+rVV10 relaxes that. Its edges are the free sheet's in HSE06, each moved as spin–orbit coupling moves r²SCAN's. The code is our DFT code, but for the crystal, the spin–orbit shifts and the glass's ε∞, which are VASP's.", "check_against_measurements": {"summary": "This method failed its check, against 20 barriers for holes by photoemission on MoS₂ and WS₂ of one or more layers. A change of insulator was 1.31 eV off (root mean square), where 0.5 was allowed and predicting no change gives 1.28. The values were 1.0 eV off, and the worst, one each of TiO₂ and ZnO, 2.5 eV. Three changes of channel on silica were 0.95 eV off, against 0.57. Six conduction edges by internal photoemission were from 0.4 eV too low to 1.4 eV too high. These figures are from before hydrogen was tethered to the anions in the melt. The channel's gap, which the barrier for electrons subtracts, is unchecked, as are the density, the permittivity and the bonds.", "properties": {}}, "caveats": ["The barriers rest on the dipoles of the film's faces, which the potential and the assumed amount of hydrogen set, and the standard errors leave that out. The potential feels no long-range field, and nothing keeps a film unpolarised. So a stack's barriers are for the film's middle, between faces whose own can differ by 2 eV. An insulator that is grown on a sheet may meet it quite differently, and its screening of the sheet's gap isn't included.", "A stack has a gap if r²SCAN gives it over 0.3 eV at its one k-point. The others are averaged in, and the mean is unsound if they are the majority.", "By our own rule, a cell is partly crystallised if its cations' strongest Bragg peak is over half a perfect crystal's. Glassy ones have 0.15 to 0.4 of it, and some lie between.", "The hybrid's gaps of these glasses can miss those of real films by about 2 eV either way. Silica's is 9.9 eV against a measured 8.9 (Afanas'ev and Stesmans, 2000).", "The quick quench leaves defects in some films, such as molecules of water, or silicon with under four anions."], "this_stack": {"electron_barrier_ev": 1.297, "hole_barrier_ev": 1.212, "r2scan_gap_at_one_k_point_ev": 2.092}, "mean_of_all_stacks": {"electron_barrier_ev": 1.687, "hole_barrier_ev": 0.821, "percent_with_a_gap": 100.0}, "partly_crystallised": false, "strongest_bragg_peak_of_the_cations": 0.325, "closest_pair_across_without_hydrogen": {"atoms": "Se–O", "angstrom": 2.93}, "hydrogens_on_no_anion": 0, "oxygens_with_two_or_more_hydrogens": 0, "quench_ps": 14.7, "structure_from_learned_potential": {"lattice_angstrom": [[11.424, 0.0, 0.0], [-5.712, 9.894, 0.0], [0.0, 0.0, 24.434]], "sites_fractional": [["W", 0.1838, 0.6564, 0.0626], ["Se", 0.8485, 0.3213, 0.9961], ["Se", 0.8494, 0.3231, 0.131], ["W", 0.3519, 0.989, 0.0637], ["Se", 0.0171, 0.6552, 0.9945], ["Se", 0.0162, 0.6559, 0.1307], ["W", 0.1823, 0.1545, 0.0611], ["Se", 0.8517, 0.8234, 0.9939], ["Se", 0.8493, 0.8227, 0.1293], ["W", 0.3493, 0.4893, 0.0611], ["Se", 0.0162, 0.1573, 0.9938], ["Se", 0.017, 0.1555, 0.1298], ["W", 0.5174, 0.824, 0.0617], ["Se", 0.182, 0.4896, 0.994], ["Se", 0.1846, 0.4895, 0.1303], ["W", 0.5154, 0.3218, 0.0614], ["Se", 0.1869, 0.9869, 0.9958], ["Se", 0.1829, 0.9898, 0.1305], ["W", 0.6831, 0.6562, 0.0611], ["Se", 0.3488, 0.3215, 0.9927], ["Se", 0.3474, 0.3206, 0.128], ["W", 0.8499, 0.99, 0.0617], ["Se", 0.5164, 0.6567, 0.9932], ["Se", 0.5168, 0.6567, 0.1288], ["W", 0.6819, 0.1551, 0.0631], ["Se", 0.3504, 0.8234, 0.9945], ["Se", 0.3512, 0.8219, 0.1311], ["W", 0.8496, 0.4895, 0.0626], ["Se", 0.516, 0.1546, 0.9946], ["Se", 0.5166, 0.1578, 0.1312], ["W", 0.0173, 0.8219, 0.0625], ["Se", 0.6835, 0.4885, 0.9935], ["Se", 0.6811, 0.4893, 0.1293], ["W", 0.0166, 0.3231, 0.0627], ["Se", 0.6841, 0.9911, 0.9937], ["Se", 0.6836, 0.9888, 0.1304], ["O", 0.3471, 0.5096, 0.6741], ["Hf", 0.0793, 0.2333, 0.4019], ["Hf", 0.0078, 0.8629, 0.4322], ["Y", 0.8753, 0.997, 0.5285], ["O", 0.031, 0.3724, 0.3986], ["Hf", 0.2329, 0.804, 0.3493], ["N", 0.482, 0.393, 0.7051], ["N", 0.1706, 0.3603, 0.5772], ["O", 0.2143, 0.9508, 0.4062], ["O", 0.2164, 0.9367, 0.2984], ["Hf", 0.4546, 0.7134, 0.3681], ["O", 0.7784, 0.8387, 0.7043], ["O", 0.8773, 0.7625, 0.3684], ["O", 0.4414, 0.9788, 0.517], ["N", 0.2783, 0.946, 0.6472], ["O", 0.274, 0.1419, 0.5033], ["O", 0.1074, 0.278, 0.7013], ["N", 0.961, 0.3766, 0.6722], ["Y", 0.1571, 0.1696, 0.8196], ["O", 0.6377, 0.771, 0.3197], ["O", 0.5996, 0.1119, 0.6344], ["N", 0.355, 0.2517, 0.6035], ["Hf", 0.6192, 0.6619, 0.4967], ["O", 0.4049, 0.5352, 0.3324], ["Hf", 0.7876, 0.8872, 0.3731], ["O", 0.6644, 0.4275, 0.7941], ["Hf", 0.8368, 0.3835, 0.5983], ["O", 0.5197, 0.3449, 0.4489], ["N", 0.8024, 0.439, 0.4018], ["Hf", 0.7039, 0.406, 0.4797], ["O", 0.8733, 0.3655, 0.8792], ["Hf", 0.4209, 0.4055, 0.3861], ["Hf", 0.4569, 0.2667, 0.7737], ["N", 0.2898, 0.6629, 0.59], ["O", 0.6548, 0.2031, 0.473], ["O", 0.9087, 0.4571, 0.5078], ["Hf", 0.635, 0.8728, 0.7387], ["O", 0.3196, 0.7506, 0.4161], ["O", 0.4576, 0.4672, 0.2273], ["O", 0.8059, 0.2806, 0.7801], ["O", 0.9899, 0.5768, 0.5991], ["Y", 0.4654, 0.9841, 0.8236], ["N", 0.5223, 0.1247, 0.7412], ["O", 0.0384, 0.9601, 0.7898], ["O", 0.047, 0.6384, 0.3493], ["N", 0.9924, 0.5376, 0.7754], ["Hf", 0.3893, 0.5074, 0.7634], ["O", 0.2632, 0.3449, 0.4456], ["O", 0.662, 0.611, 0.6406], ["Hf", 0.186, 0.7571, 0.618], ["O", 0.5518, 0.8602, 0.6603], ["O", 0.2153, 0.259, 0.3422], ["Hf", 0.2154, 0.0773, 0.3433], ["N", 0.7835, 0.6437, 0.2596], ["Hf", 0.2282, 0.6952, 0.7729], ["N", 0.8667, 0.2247, 0.5734], ["O", 0.6867, 0.9912, 0.805], ["Hf", 0.3217, 0.334, 0.5309], ["N", 0.3673, 0.7738, 0.3089], ["O", 0.8099, 0.8507, 0.452], ["O", 0.9261, 0.6836, 0.8565], ["O", 0.6137, 0.8744, 0.4063], ["O", 0.5166, 0.5958, 0.4268], ["Y", 0.6922, 0.5905, 0.7293], ["N", 0.2501, 0.7875, 0.8533], ["Hf", 0.6209, 0.1096, 0.5507], ["O", 0.0084, 0.1859, 0.4811], ["Y", 0.6237, 0.2849, 0.348], ["Hf", 0.0009, 0.5212, 0.4209], ["Hf", 0.3155, 0.7319, 0.506], ["N", 0.1617, 0.6489, 0.6874], ["O", 0.6186, 0.1236, 0.8778], ["N", 0.7424, 0.4124, 0.6687], ["Hf", 0.833, 0.5825, 0.3304], ["Hf", 0.7076, 0.2285, 0.706], ["Hf", 0.6877, 0.0674, 0.4265], ["N", 0.3216, 0.0811, 0.8335], ["N", 0.5061, 0.4994, 0.5491], ["O", 0.0104, 0.7995, 0.6052], ["Hf", 0.4465, 0.9644, 0.685], ["O", 0.4011, 0.2045, 0.3655], ["Hf", 0.8411, 0.8071, 0.6336], ["Hf", 0.1355, 0.8878, 0.8394], ["O", 0.2563, 0.1505, 0.7294], ["Y", 0.1849, 0.018, 0.5757], ["O", 0.7275, 0.7988, 0.5671], ["Hf", 0.567, 0.4071, 0.6162], ["O", 0.1725, 0.8427, 0.7638], ["O", 0.1832, 0.7969, 0.5345], ["N", 0.9784, 0.023, 0.6183], ["N", 0.3657, 0.3576, 0.8121], ["O", 0.4914, 0.733, 0.5172], ["N", 0.6129, 0.4774, 0.3399], ["Y", 0.0983, 0.9352, 0.7117], ["Y", 0.4127, 0.1072, 0.453], ["Hf", 0.9549, 0.5589, 0.6968], ["N", 0.2184, 0.5085, 0.7808], ["O", 0.0323, 0.0244, 0.383], ["Hf", 0.2904, 0.291, 0.6731], ["Y", 0.5015, 0.6865, 0.6086], ["Hf", 0.8441, 0.4786, 0.83], ["O", 0.8479, 0.0908, 0.3819], ["O", 0.9084, 0.7094, 0.6992], ["Hf", 0.0376, 0.3516, 0.5206], ["O", 0.7742, 0.6062, 0.5053], ["O", 0.01, 0.8926, 0.5121], ["Hf", 0.0282, 0.3643, 0.7613], ["Hf", 0.9713, 0.6855, 0.5324], ["Hf", 0.1802, 0.4978, 0.6425], ["N", 0.4269, 0.8346, 0.7524], ["O", 0.7862, 0.0959, 0.6981], ["O", 0.7006, 0.0158, 0.5051], ["N", 0.6518, 0.3227, 0.5618], ["O", 0.5493, 0.0817, 0.3835], ["O", 0.5708, 0.6763, 0.7673], ["O", 0.7937, 0.3954, 0.2896], ["Hf", 0.7917, 0.172, 0.8478], ["Hf", 0.9404, 0.1772, 0.6468], ["O", 0.0225, 0.7015, 0.4513], ["O", 0.1569, 0.5447, 0.486], ["Hf", 0.5887, 0.5882, 0.2823], ["O", 0.0942, 0.0169, 0.892], ["O", 0.9934, 0.2223, 0.8187], ["H", 0.3635, 0.4315, 0.2355], ["H", 0.7888, 0.4001, 0.2504], ["H", 0.8422, 0.7031, 0.2286], ["H", 0.3905, 0.7893, 0.2686], ["H", 0.0065, 0.9834, 0.9084], ["H", 0.8719, 0.7016, 0.8818], ["H", 0.2535, 0.7414, 0.8884], ["H", 0.3478, 0.121, 0.8722]]}, "structure_after_r2scan": {"lattice_angstrom": [[11.424, 0.0, 0.0], [-5.712, 9.894, 0.0], [0.0, 0.0, 24.434]], "sites_fractional": [["W", 0.2248, 0.6275, 0.0652], ["Se", 0.8915, 0.293, 0.9977], ["Se", 0.891, 0.2954, 0.1344], ["W", 0.392, 0.9613, 0.0659], ["Se", 0.0581, 0.6264, 0.9963], ["Se", 0.058, 0.6279, 0.1333], ["W", 0.2247, 0.1266, 0.0645], ["Se", 0.8921, 0.7952, 0.9963], ["Se", 0.8932, 0.7955, 0.1319], ["W", 0.3917, 0.4609, 0.0652], ["Se", 0.0582, 0.1317, 0.9979], ["Se", 0.0587, 0.1275, 0.1336], ["W", 0.5593, 0.7952, 0.0647], ["Se", 0.2246, 0.4609, 0.997], ["Se", 0.2267, 0.4625, 0.134], ["W", 0.558, 0.2943, 0.0651], ["Se", 0.2277, 0.9609, 0.9966], ["Se", 0.2241, 0.9605, 0.1336], ["W", 0.7252, 0.6275, 0.0644], ["Se", 0.3913, 0.294, 0.9962], ["Se", 0.3905, 0.2924, 0.1327], ["W", 0.8914, 0.9623, 0.0648], ["Se", 0.5579, 0.6275, 0.9963], ["Se", 0.5598, 0.6291, 0.1326], ["W", 0.7247, 0.1277, 0.066], ["Se", 0.3918, 0.7951, 0.997], ["Se", 0.3923, 0.7938, 0.1336], ["W", 0.8911, 0.4608, 0.065], ["Se", 0.5584, 0.1278, 0.9976], ["Se", 0.558, 0.1286, 0.1344], ["W", 0.0598, 0.7945, 0.0643], ["Se", 0.7248, 0.4602, 0.9961], ["Se", 0.7244, 0.4615, 0.1334], ["W", 0.0585, 0.2962, 0.0664], ["Se", 0.7251, 0.9629, 0.9964], ["Se", 0.725, 0.9605, 0.1338], ["O", 0.3389, 0.5181, 0.6714], ["Hf", 0.0596, 0.2333, 0.4035], ["Hf", 0.9934, 0.8728, 0.4309], ["Y", 0.8603, 0.0028, 0.5275], ["O", 0.9984, 0.3635, 0.4192], ["Hf", 0.2183, 0.8125, 0.3475], ["N", 0.4712, 0.403, 0.7071], ["N", 0.1548, 0.3749, 0.573], ["O", 0.1998, 0.9628, 0.4039], ["O", 0.1979, 0.943, 0.2968], ["Hf", 0.4404, 0.7222, 0.3672], ["O", 0.7729, 0.8461, 0.7039], ["O", 0.8628, 0.7708, 0.3666], ["O", 0.4314, 0.9883, 0.5144], ["N", 0.2656, 0.956, 0.6473], ["O", 0.2652, 0.154, 0.5029], ["O", 0.0983, 0.29, 0.6968], ["N", 0.946, 0.3834, 0.6701], ["Y", 0.1539, 0.1741, 0.823], ["O", 0.6201, 0.7756, 0.3189], ["O", 0.591, 0.1229, 0.6329], ["N", 0.3417, 0.2632, 0.6037], ["Hf", 0.6055, 0.6719, 0.495], ["O", 0.3862, 0.5421, 0.3321], ["Hf", 0.7716, 0.8941, 0.3713], ["O", 0.658, 0.4351, 0.7943], ["Hf", 0.8269, 0.3947, 0.5968], ["O", 0.5077, 0.3533, 0.4452], ["N", 0.7883, 0.4512, 0.3998], ["Hf", 0.6895, 0.4167, 0.4784], ["O", 0.8591, 0.3667, 0.8806], ["Hf", 0.4025, 0.413, 0.3854], ["Hf", 0.4522, 0.2764, 0.7748], ["N", 0.2815, 0.6774, 0.5892], ["O", 0.6437, 0.2153, 0.4715], ["O", 0.8951, 0.4712, 0.5057], ["Hf", 0.6278, 0.8806, 0.736], ["O", 0.3054, 0.7619, 0.4137], ["O", 0.4245, 0.4499, 0.232], ["O", 0.7977, 0.2879, 0.7801], ["O", 0.9783, 0.5867, 0.5978], ["Y", 0.4612, 0.991, 0.8222], ["N", 0.5145, 0.133, 0.74], ["O", 0.0298, 0.9645, 0.7935], ["O", 0.0332, 0.6431, 0.347], ["N", 0.9857, 0.541, 0.7751], ["Hf", 0.3845, 0.5153, 0.7623], ["O", 0.2483, 0.3551, 0.4454], ["O", 0.6493, 0.619, 0.64], ["Hf", 0.1723, 0.7664, 0.6176], ["O", 0.5468, 0.872, 0.6581], ["O", 0.1965, 0.2681, 0.3434], ["Hf", 0.1997, 0.0856, 0.3408], ["N", 0.7604, 0.647, 0.2571], ["Hf", 0.2233, 0.7023, 0.7711], ["N", 0.8546, 0.2356, 0.5694], ["O", 0.683, 0.0015, 0.8006], ["Hf", 0.3052, 0.3444, 0.5309], ["N", 0.3529, 0.7823, 0.3074], ["O", 0.7936, 0.8566, 0.4499], ["O", 0.9278, 0.6876, 0.8601], ["O", 0.6002, 0.8849, 0.4047], ["O", 0.5005, 0.6046, 0.4254], ["Y", 0.686, 0.5994, 0.7281], ["N", 0.249, 0.7938, 0.8518], ["Hf", 0.6107, 0.1223, 0.5486], ["O", 0.0063, 0.1842, 0.4829], ["Y", 0.6078, 0.2951, 0.3462], ["Hf", 0.986, 0.5327, 0.4196], ["Hf", 0.3047, 0.7461, 0.506], ["N", 0.1493, 0.6559, 0.6855], ["O", 0.6144, 0.1153, 0.8796], ["N", 0.7305, 0.4222, 0.6681], ["Hf", 0.8165, 0.592, 0.3285], ["Hf", 0.7008, 0.2378, 0.7047], ["Hf", 0.6733, 0.077, 0.4249], ["N", 0.3182, 0.0891, 0.8332], ["N", 0.4938, 0.5071, 0.5469], ["O", 0.9969, 0.8075, 0.6026], ["Hf", 0.4374, 0.9749, 0.6831], ["O", 0.385, 0.214, 0.3628], ["Hf", 0.8306, 0.8147, 0.6319], ["Hf", 0.1298, 0.8892, 0.8401], ["O", 0.243, 0.1577, 0.7317], ["Y", 0.172, 0.0259, 0.5741], ["O", 0.7141, 0.8049, 0.5659], ["Hf", 0.5545, 0.4158, 0.6145], ["O", 0.1624, 0.8472, 0.764], ["O", 0.1719, 0.8111, 0.5338], ["N", 0.966, 0.0309, 0.6162], ["N", 0.3582, 0.367, 0.8124], ["O", 0.4808, 0.744, 0.5158], ["N", 0.5977, 0.488, 0.3391], ["Y", 0.0854, 0.9421, 0.7139], ["Y", 0.399, 0.1176, 0.451], ["Hf", 0.9447, 0.5653, 0.6971], ["N", 0.211, 0.5147, 0.7757], ["O", 0.0153, 0.0311, 0.3806], ["Hf", 0.2808, 0.2981, 0.6749], ["Y", 0.4918, 0.6963, 0.6071], ["Hf", 0.8379, 0.4822, 0.8303], ["O", 0.8346, 0.0998, 0.3808], ["O", 0.9018, 0.718, 0.6979], ["Hf", 0.0228, 0.36, 0.5134], ["O", 0.763, 0.6178, 0.5036], ["O", 0.9964, 0.9025, 0.5101], ["Hf", 0.021, 0.369, 0.7597], ["Hf", 0.96, 0.6934, 0.5303], ["Hf", 0.1726, 0.5071, 0.6406], ["N", 0.4192, 0.8431, 0.7495], ["O", 0.7804, 0.1069, 0.6953], ["O", 0.6896, 0.0273, 0.5028], ["N", 0.6397, 0.3331, 0.5605], ["O", 0.5346, 0.0918, 0.3822], ["O", 0.5644, 0.6847, 0.7654], ["O", 0.7758, 0.4039, 0.287], ["Hf", 0.7878, 0.1774, 0.8459], ["Hf", 0.9317, 0.1887, 0.6425], ["O", 0.0107, 0.7128, 0.449], ["O", 0.1444, 0.5632, 0.486], ["Hf", 0.5652, 0.5898, 0.2807], ["O", 0.095, 0.0153, 0.8959], ["O", 0.9893, 0.2296, 0.8182], ["H", 0.3313, 0.4169, 0.2415], ["H", 0.7706, 0.4131, 0.248], ["H", 0.825, 0.7218, 0.2317], ["H", 0.3702, 0.7898, 0.2665], ["H", 0.0022, 0.9776, 0.9076], ["H", 0.8809, 0.7019, 0.8901], ["H", 0.2514, 0.7448, 0.8862], ["H", 0.3454, 0.1261, 0.8724]]}, "definitions": "The barrier for holes is the channel's valence edge less the insulator's, and that for electrons is the insulator's conduction edge less the channel's. By our own rule, the glass's valence edge passes over one filled level for every 20 anions, which in oxides usually puts it 0.2 to 0.7 eV under the highest, and with nitrogen can put it further. Its conduction edge passes over up to as many empty levels that are spread over fewer than ten atoms.", "run_times": ["r²SCAN and HSE06 on the channel in our DFT code, 2 runs (3 to 12 atoms): 24 to 45 s each on 16 vCPUs (AMD EPYC, Intel Xeon).", "melt, quench and vibrations of the glass with PET-MAD, 6 runs (106 atoms): 1,800 to 2,693 s each on 4 vCPUs (AMD EPYC).", "r²SCAN relaxation of the glass in our DFT code, 6 runs (106 atoms): 135 to 585 s each on 16 vCPUs (AMD EPYC).", "levels of the glass in our DFT code, once with HSE06 and twice with dielectric-dependent PBE0, 6 runs (106 atoms): 565 to 1,145 s each on 16 vCPUs (AMD EPYC).", "melt and quench of the film with PET-MAD, 16 runs (131 atoms): 1,920 to 2,799 s each on 4 vCPUs (AMD EPYC).", "relaxation of the sheet on the film with PET-MAD and D3, 16 runs (167 atoms): 515 to 703 s each on 4 vCPUs (AMD EPYC).", "r²SCAN+rVV10 relaxation of the stack in our DFT code, 16 runs (167 atoms): 125 to 230 s each on 16 vCPUs (AMD EPYC)."]}